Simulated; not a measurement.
{"formula": "Ca3InO", "space_group": "Pm-3m", "property": "phonon-limited electrical resistivity", "method": {"name": "An attempt at harmonic phonons and their coupling to the electrons by linear response in r²SCAN, without spin–orbit coupling, and then at the Boltzmann equation, whose result our own script scales to the converged plasma energy", "program": "dft", "known_error": "In our tests it gave 0.35 to 1.6 times the measured resistivities of 37 compounds, and typically 0.85 times."}, "notes": ["The DFT code relaxed the crystal again in r²SCAN, where its volume is the same. Linear response gave its harmonic phonons and their coupling to the electrons, on a mesh that stands for a supercell 15 Å wide. The electrons' smearing of 0.4 eV, with which the phonons were calculated, can hide a weak charge-density wave. For the sums over the Fermi surface, the phonons and their coupling were interpolated onto a much denser mesh."], "caution": "Some of these results are doubtful; see the notes after them.", "values": {"resistivity_300K_microohm_cm": null}, "structure": {"cell": {"a": 4.86}, "sites": [["Ca", "3c", 0, 0.5, 0.5], ["In", "1a", 0, 0, 0], ["O", "1b", 0.5, 0.5, 0.5]], "relaxed_in": "r²SCAN", "starting_structure": "a calculated one, made by putting other elements into a structure from the Materials Project or the Crystallography Open Database and relaxing it with the learned potential PET-OMat"}, "ground_state": {"method": "r²SCAN", "program": "dft", "energy_above_hull_meV_per_atom": 0, "magnetic_order": "ferromagnetic", "kind_of_order_is_decided_in_this_method": false}, "notes_on_the_results": {"notes": ["No value is given. The ground state has moments, which a run in PBEsol didn't keep, and this calculation is of the crystal without them.", "The run's numbers follow all the same. They may be far off.", "By the Boltzmann equation, phonons give a perfect crystal 36.8 μΩ cm at 300 K.", "Carriers, in r²SCAN: a plasma energy of 3.83 eV, 0.83 states per eV per atom at the Fermi level, and a root mean square speed of 0.39 × 10⁶ m/s. The density of states is averaged over much less than 0.1 eV, and a mean over that range differs from it.", "Scattering: λ = 0.39, and λ_tr = 0.49 with each collision counted by how much it turns the current. Half of λ_tr comes from phonons under 11.3 meV. The lifetime, by Drude's formula, is 9.04 fs.", "In μΩ cm, the resistivity is 1207 λ_tr over the square of the plasma energy in eV, times 0.96 for how fully 300 K excites the phonons, and times 0.95 for the rest: the current favours the states that scatter least, and the bands change within kT of the Fermi level. With only the temperature and the phonons' excitation changed, as in Ziman's formula, it rises by 0.357% per K at 300 K, and falls to 6.56 μΩ cm at 77 K, where that formula errs high. Half of the resistivity at 77 K comes from phonons under 10.2 meV.", "The mean free path, weighted by the current, is 5.30 nm. A square wire 8 nm wide along an edge of the cubic cell would have 40.9 μΩ cm, if its walls scatter every electron diffusely. Wires in other directions may differ: in our two tests on cubic metals, they gave up to 7% more in NiAl, and about twice as much in ReO₃.", "By Drude's formula, the resistivity is scaled from the plasma energy on the Fermi surface's mesh to the converged one. The mean free path isn't scaled, and its change with the mesh isn't given. With an eighth of the points on the mesh for the Fermi surface, the resistivity comes out 3% lower, and the wire's differs by 3%. The full mesh's density of states is within 3% of the converged one. The phonons' own mesh wasn't refined. The phonons were calculated directly at none of the wavevectors that would double the primitive cell, so an instability there could be missed.", "The Fermi level lies on a narrow peak, where the density of states is 46% above its mean over about 0.2 eV either way. The smeared phonons don't feel that peak, and scattering would wash it out, so λ may be too high.", "The remaining notes are on the crystal's structure and ground state.", "The magnetic order is undecided, since a rougher run with opposed spins, which are slight within the atomic spheres, ended near or below parallel spins and wasn't followed up. DFT often gives a metal weak moments that the real one lacks, so this one's may not be real."]}, "run_times": {"this_property": ["r²SCAN single point, 2 runs (5 atoms): 4 s (5×5×5 k-mesh) and 5 s (686 k-points) on 4 vCPUs (Intel Xeon 6975P-C).", "r²SCAN relaxation (5 atoms, 500 k-points, 4 steps): 6 s on 4 vCPUs (Intel Xeon Platinum 8488C).", "r²SCAN DFPT electron–phonon coupling with its ground state, Boltzmann resistivity and Eliashberg equations (5 atoms, 6×6×6 k-mesh, 3×3×3 q-mesh, 18×18×18 fine k- and q-mesh): 7.9 min on 16 vCPUs (Intel Xeon).", "Together these used 2.1 vCPU-hours."]}}